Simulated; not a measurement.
{"step": "HCHO* → CH2* + O*", "covered_by": "I*, 7 in the cell, or 6.2 a nm²", "face": "Mo(110)", "about": "Part of a network of reactions for the thermal atomic layer deposition of Mo on itself. The slab was cut from the crystal at rev-vdW-DF2's lattice (a = 3.149 Å), and is 6.7 Å thick, with its lowest 50% of atoms held. In rev-vdW-DF2's tests of this slab with Cl, CO and an adatom, a finer k-mesh than the energies' moved an energy of adsorption by up to 0.03 eV (1.5%), a wider cell (where the site was the same) by 0.02 eV (0.8%), and more held layers by 0.02 eV (0.9%), where the percentages are of those energies' mean size. ", "method": "Plane-wave PAW DFT in our DFT code. rev-vdW-DF2 made the structures and vibrations, from starts that learned potentials proposed, and r²SCAN+rVV10, optB88-vdW and RPBE are single points on those structures. optB88-vdW is close kin to rev-vdW-DF2, so their agreement shows little. RPBE has no dispersion, so it binds large fragments too weakly, to the slab and to each other. A star marks what is adsorbed. Energies are electronic, with no zero-point energy unless they say so. PET-MAD ran with D3 dispersion. The slab is Mo64, with its lowest 32 atoms held, in a cell of 1.12 nm² by 22.5 Å, with a dipole correction. Its k-mesh is 2×2 shifted for structures and 3×3 for energies, which are extrapolated from a Gaussian smearing of 0.2 eV. Each energy had a search for lower electronic states. rev-vdW-DF2's also tested for a magnet, and the other methods have spin only where it found one. In a bond or a structure the slab's atoms are marked (s) and the layer's (l), and z is from the slab's highest atom under the layer alone. Atoms count as bonded within 1.22 times the sum of their covalent radii plus 0.1 Å, and hollows of different stacking aren't told apart. Wavenumbers are with the slab held still, so by the reduced mass the stretch of a bond to one of its atoms is too low, by up to about half where that atom is much the lighter. The layer is held still too, so the stretch of a heavy atom's bond to one of its light atoms can be several times too low. The layer's copies are spectators, and whatever the equation names is added to them. Every structure has that same count, which stay whole on the slab but are arranged anew, and its energy is taken against the layer alone, as its own search arranged it, which needn't be the lowest way. What is added can squeeze the spectators into the rest of a small cell, which can cost more than on a wide face at this coverage. Only a metal atom that is added, bare or in a complex, may bond to spectators, and not if one of its ligands is their like. Any other bond to one counts as another species, and so as another step. Whether such a layer would form, or last at a process's temperature, isn't tested here. Each reactant and product is at its lowest found, in a cell of its own with the whole layer.", "the_layer_alone_in_rev-vdW-DF2": {"copies_by_their_bonds": {"I to 3 Mo": 6, "I to 4 Mo": 1}}, "search": "The learned potential PET-MAD began 18 scans and 40 guesses with the bonds half made, tried tops in 112 further arrangements of the spectators, and refined the lowest. DFT tried 2 of its lowest paths, and a lower one may exist. Moves between sites, of the spectators too, are taken to be faster than the step.", "known_errors": ["Against 15 barriers of small molecules on Ru, Rh, Ir and NiAl, derived from measurements (three are those of functionals that match molecular beams, one of them RPBE), the mean absolute error was 0.41 eV (46% of the mean size) in rev-vdW-DF2, 0.50 (55%) in r²SCAN+rVV10, 0.35 (39%) in optB88-vdW and 0.16 (18%) in RPBE. On average rev-vdW-DF2 put the 7 from the gas 0.56 eV (77%) too low, the 5 splittings on the surface 0.29 eV (31%) too low and the 3 recombinations 0.28 eV (22%) too high. In rev-vdW-DF2, 29 differences between them of over 0.2 eV (0.87 on average) were 58% off, and 86% had the right sign. So rev-vdW-DF2 missed our pass mark (0.2 eV and 25%, with differences under 50% off and 85% right in sign). RPBE met it. Trends between faces are barely tested. No measured case had a halogen, a precursor or a large ligand, or was on Mo or a silicide.", "That check is of clean faces. Among spectators only two values were checked, water's binding among O on Ru and CO's barrier to burning among O on Rh (with 0.44 of a layer, against the measured 0.5), and the mean absolute error was 0.18 eV (20% of the mean size) in rev-vdW-DF2, 0.33 (37%) in r²SCAN+rVV10, 0.18 (21%) in optB88-vdW and 0.27 (30%) in RPBE. These are too few for a pass.", "A lower arrangement may exist. A fragment that is no step's reactant has seldom had such a start.", "Of 161 random states and tops on covered faces, a search twice as long from another seed found one lower by over 0.1 eV for 29 (18%), by 1.12 eV at most, and only a higher one for 25. It found one for 1 of the 2 that had none.", "In 14 random cases with no spin in the narrower cells, VASP's r²SCAN+rVV10 gave the saddles' heights over their two ends within 0.008 eV of this program's on average (1.0% of their mean size), and 0.04 eV at worst."], "outcome": "The top is a saddle that was converged on DFT's forces, with a negative curvature along its mode. DFT relaxations from its two sides gave the structures before and after it. Those could stop at 0.05 eV/Å, so either may be a shelf and no true minimum.", "top_above_the_reactants_eV": {"covered": {"rev-vdW-DF2": 0.38, "r²SCAN+rVV10": 0.37, "optB88-vdW": 0.37, "RPBE": 0.43, "range": "0.06 eV, 15% of their mean size (0.01 eV without RPBE)"}, "clean": {"rev-vdW-DF2": 0.41, "r²SCAN+rVV10": 0.47, "optB88-vdW": 0.39, "RPBE": 0.42}}, "top_above_the_free_molecule_eV": {"covered": {"rev-vdW-DF2": -1.04, "r²SCAN+rVV10": -1.24, "optB88-vdW": -1.05, "RPBE": 0.11, "range": "1.35 eV, 157% of their mean size (0.20 eV without RPBE)", "signs": "differ, but only by RPBE's"}, "clean": {"rev-vdW-DF2": -1.98, "r²SCAN+rVV10": -2.21, "optB88-vdW": -1.94, "RPBE": -1.14}}, "top_above_the_products_eV": {"covered": {"rev-vdW-DF2": 2.12, "r²SCAN+rVV10": 2.21, "optB88-vdW": 2.09, "RPBE": 2.16, "range": "0.12 eV, 6% of their mean size (0.12 eV without RPBE)"}, "clean": {"rev-vdW-DF2": 1.94, "r²SCAN+rVV10": 2.12, "optB88-vdW": 1.93, "RPBE": 1.92}}, "reaction_energy_eV": {"covered": {"rev-vdW-DF2": -1.74, "r²SCAN+rVV10": -1.84, "optB88-vdW": -1.73, "RPBE": -1.73, "range": "0.11 eV, 6% of their mean size (0.11 eV without RPBE)", "signs": "agree"}, "clean": {"rev-vdW-DF2": -1.52, "r²SCAN+rVV10": -1.65, "optB88-vdW": -1.54, "RPBE": -1.5}}, "rise_of_the_top_from_the_clean_face_eV": {"rev-vdW-DF2": 0.94, "r²SCAN+rVV10": 0.97, "optB88-vdW": 0.89, "RPBE": 1.26, "range": "0.37 eV, 36% of their mean size (0.08 eV without RPBE)", "signs": "agree"}, "rates": {"about": "By transition-state theory, at kT/h over the highest in free energy of the top and the two sides, with no tunnelling, diffusion or count of equivalent paths. Where two fragments meet, a constant is per site, and is to be multiplied by both coverages. The adsorbate's atoms vibrate harmonically on a rigid slab, with imaginary modes and those under 50 cm⁻¹ raised to that, which understates the entropy of what is loosely bound. They leave out the layer's own vibrations and the entropy of its arrangements.", "°C": [200, 300, 400], "forward": {"rev-vdW-DF2_zero_point_change_to_the_top_eV": -0.1, "rev-vdW-DF2_prefactor_over_the_top_at_300_°C_per_s": "1.3e+13", "log10_rate_constant_per_s": {"rev-vdW-DF2": [10.1, 10.7, 11.1], "r²SCAN+rVV10": [10.2, 10.8, 11.2], "optB88-vdW": [10.2, 10.8, 11.2], "RPBE": [9.5, 10.2, 10.7], "range": [0.7, 0.6, 0.5], "range_without_RPBE": [0.1, 0.1, 0.1]}}, "backward": {"rev-vdW-DF2_zero_point_change_to_the_top_eV": 0.02, "rev-vdW-DF2_prefactor_over_the_top_at_300_°C_per_s": "1.1e+13", "log10_rate_constant_per_s": {"rev-vdW-DF2": [-9.8, -5.8, -3.0], "r²SCAN+rVV10": [-10.7, -6.5, -3.6], "optB88-vdW": [-9.5, -5.5, -2.7], "RPBE": [-10.3, -6.2, -3.3], "range": [1.2, 1.0, 0.9], "range_without_RPBE": [1.2, 1.0, 0.9]}}, "from_the_gas": {"about": "Of an ideal gas that is trapped at every collision, and then either leaves or takes this step, on 15 sites a nm². It assumes a free way to where the path begins, which may be a ready hole in the layer, so the real chance may be orders of magnitude lower.", "collisions_per_site_and_s_at_10_Pa": [15000.0, 13000.0, 12000.0], "log10_chance_per_collision_if_the_way_in_is_free": {"rev-vdW-DF2": [0.0, 0.0, 0.0], "r²SCAN+rVV10": [0.0, 0.0, 0.0], "optB88-vdW": [0.0, 0.0, 0.0], "RPBE": [-5.5, -5.2, -5.0], "range": [5.5, 5.2, 5.0], "range_without_RPBE": [0.0, 0.0, 0.0]}}}, "in_rev-vdW-DF2": {"apart": {"HCHO*": "C to 1 Mo; O to 3 Mo", "CH2*": "C to 3 Mo; H to 1 Mo", "O*": "O to 3 Mo"}, "along_the_path": {"before": {"eV_against_the_top_on_the_structures_mesh": -0.16, "parting_C1–O4_Å": 1.49, "bonded": "C to 3 Mo; O to 3 Mo"}, "top": {"eV_against_the_top_on_the_structures_mesh": 0.0, "parting_C1–O4_Å": 1.81, "bonded": "C to 3 Mo; O to 3 Mo"}, "after": {"eV_against_the_top_on_the_structures_mesh": -0.84, "parting_C1–O4_Å": 2.49, "bonded": "C to 2 Mo; O to 3 Mo"}}, "at_the_top": {"bonds_to_the_slab_Å": {"C1–Mo(s)": [2.15, 2.67, 2.68], "O4–Mo(s)": [2.1, 2.1, 2.16]}, "own_bonds_Å": {"C1–H2": 1.1, "C1–H3": 1.1}, "bader_charge_e": -1.2, "bader_charges_e": {"C1": -0.27, "H2": 0.04, "H3": 0.04, "O4": -1.02}, "work_function_eV": {"the_layer_alone": 4.12, "with_it": 4.12}, "wavenumbers_cm-1": "503i 185 236 367 396 454 504 761 1019 1339 2899 2950", "to_the_nearest_spectators_Å": ["H2–I(l) 3.13", "H3–I(l) 3.13", "O4–I(l) 3.29"], "structure_Å": "C1 0.00 0.00 1.70; H2 0.56 0.69 2.35; H3 -0.46 -0.76 2.35; O4 1.40 -0.99 1.14; Mo(s) 0.02 -2.00 -0.08; Mo(s) -0.92 0.65 -0.13; Mo(s) 1.90 0.65 -0.08; Mo(s) 2.81 -1.98 -0.17; I(l) 0.00 3.77 2.25; I(l) -3.55 -1.25 2.25; I(l) 3.93 -2.77 2.28"}}, "doubts": ["The barrier to getting through the layer from the gas has no estimate here, and may be what limits this step."], "run_times": ["a search for a fragment's layers with the learned potential PET-MAD (74 atoms): 528 s on 16 vCPUs (AMD EPYC).", "anneals by molecular dynamics, and relaxations with a learned potential, and not DFT (71 atoms): 73 s on one shared H100.", "relaxations with a learned potential, and not DFT (71 atoms): 1 s on one shared H100.", "rev-vdW-DF2 relaxation of a slab in our DFT code, 5 runs (71 atoms): 49 to 370 s each on 16 vCPUs (AMD EPYC, Intel Xeon).", "rev-vdW-DF2 single point on a slab in our DFT code, with a search for lower electronic states, 3 runs (71 to 75 atoms): 50 to 388 s each on 16 vCPUs (AMD EPYC, Intel Xeon).", "a search for a fragment's poses with the learned potential PET-MAD (68 atoms): 79 s on 16 vCPUs (AMD EPYC).", "a search for a step's saddles with the learned potential PET-MAD, 2 runs (68 to 75 atoms): 536 to 765 s each on 16 vCPUs (AMD EPYC).", "a search for a fragment's poses among spectators with the learned potential PET-MAD (75 atoms): 302 s on 16 vCPUs (Intel Xeon).", "rev-vdW-DF2 search for a saddle and its ends in our DFT code, with the learned potential PET-MAD choosing the steps (75 atoms): 543 s on 16 vCPUs (AMD EPYC).", "r²SCAN+rVV10 single point on a slab in our DFT code, with a search for lower electronic states, 2 runs (71 to 75 atoms): 153 to 184 s each on 16 vCPUs (AMD EPYC).", "optB88-vdW single point on a slab in our DFT code, with a search for lower electronic states, 2 runs (71 to 75 atoms): 46 to 171 s each on 16 vCPUs (AMD EPYC, Intel Xeon).", "RPBE single point on a slab in our DFT code, with a search for lower electronic states, 2 runs (71 to 75 atoms): 42 to 53 s each on 16 vCPUs (AMD EPYC, Intel Xeon).", "rev-vdW-DF2 force constants of an adsorbate by finite differences in our DFT code (75 atoms): 684 s on 16 vCPUs (Intel Xeon)."]}